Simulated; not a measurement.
{"formula": "MgHg3Te4", "space_group": "P-43m", "property": "point defect", "of": {"defect": "Te on Hg's site"}, "method": {"name": "HSE06 supercell at one k-point, with the atoms held where r²SCAN+rVV10 left them after a search in PBEsol, and corrected for its size", "program": "VASP 6.6.1, with our DFT code for the band gap and the permittivities, and pydefect 0.10.1 for the correction", "known_error": "This sort of defect wasn't checked systematically, but donors' levels deeper than 0.1 eV were 0.3 eV from measured ones on average, and anion vacancies' 0.5 eV."}, "notes": ["Charges from +4 to −2 were calculated, in a supercell of 48 atoms whose images lie 11.3 Å apart. There, at one mean-value k-point, away from Γ, VASP relaxed 26 defect structures with PBEsol, and then, with r²SCAN+rVV10, the best at each charge that the defect held. A relaxation stops, often at its first step in the second functional, once it is predicted to gain under 4 meV more in the first or 8 meV in the second, and that gain is counted. One that runs out of steps may have up to 50 meV left. The size correction (after Kumagai and Oba) uses a static permittivity of 16.8, from our DFT code's perturbation theory with r²SCAN. That functional gives this crystal a direct gap of only 0.40 eV, so the permittivity is a rough one, from a coarse k-mesh that avoids the points of high symmetry.", "Only the nearest neighbours are listed, so longer bonds may be left out.", "The remaining notes are on the crystal's structure and ground state.", "The ground state's two gaps alone don't show whether spin–orbit coupling has inverted the bands.", "With spin–orbit coupling a gap in r²SCAN+rVV10 is usually too narrow, unless the bands are inverted, so it needn't be nearer the real one than the gap without."], "caution": "Some of these results are doubtful; see the notes after them.", "structure": {"cell": {"a": 6.504}, "sites": [["Mg", "1a", 0, 0, 0], ["Hg", "3c", 0, 0.5, 0.5], ["Te", "4e", 0.2473, 0.2473, 0.2473]], "relaxed_in": "r²SCAN+rVV10", "starting_structure": "a calculated one, made by putting other elements into a structure from the Materials Project or the Crystallography Open Database and relaxing it with the learned potential PET-OMat"}, "values": {"host_band_gap_eV": 0.77, "stable_charges": [2, 1, 0], "transition_levels": [{"charges": "+2/+1", "above_valence_band_eV": 0.28, "below_conduction_band_eV": 0.49}, {"charges": "+1/0", "above_valence_band_eV": 0.34, "below_conduction_band_eV": 0.43}]}, "ground_state": {"method": "r²SCAN+rVV10", "program": "our DFT code", "energy_above_hull_meV_per_atom": 13, "magnetic_order": "none"}, "notes_on_the_results": {"notes": ["VASP then ran HSE06 on seven of the defect's structures and on the perfect cell, with the atoms held. Those are the states that were stable in r²SCAN or might become so, and the hybrid hasn't tested any other charge. The valence-band top is the perfect cell's highest level, moved by r²SCAN's step from its k-point to the true top, and the gap of 0.8 eV is HSE06's by our DFT code. These values leave out spin–orbit coupling, which narrows the ground state's gap by 0.24 eV.", "As the Fermi level rises through the gap, the defect's charge goes from +2 to +1, then 0. (+2/+1) lies 0.28 eV above the valence-band top and 0.49 eV below the conduction-band bottom. (+1/0) lies 0.34 eV above the valence-band top and 0.43 eV below the conduction-band bottom. No negative state was found to be stable in the gap (though the crossing (0/−1) lies only 0.36 eV inside the conduction band).", "Counting from the valence-band top, the study from r²SCAN+rVV10's energies, in the same gap, has (+2/+1) at 0.22 eV; (+1/0) at 0.30 eV.", "At a charge of +2, it has 4 Te at 2.94 to 2.99 Å, where Hg had 4 Te at 2.83 Å. At a charge of +1, with one unpaired electron and 83% of the atoms' spin on two Te, it has 4 Te at 2.91 to 3.36 Å, where Hg had 4 Te at 2.83 Å, and lies 0.6 Å off the site. At a charge of 0, it has 3 Te at 2.90 to 3.00 Å and 1 Mg at 3.53 Å, where Hg had 4 Te at 2.83 Å (of which 1 Te is now 3.72 Å away), and lies 1.1 Å off the site.", "That near the valence-band top, and at so high a charge, (+2/+1) may not lie in the gap at all, given the error of the correction for the cell's size. Not every starting structure settled in the search for a distortion that traps an electron at a charge of +2, so a lower state at a charge of +1 may have been missed.", "The charge +1 is stable by only 0.03 eV, which is within this method's error, so it may not be stable at all.", "Another form of this crystal is 1 meV per atom lower, so this one may be unstable to a distortion that this supercell can't hold.", "The remaining notes are on the crystal's structure and ground state.", "In r²SCAN+rVV10, a gap as narrow as this crystal's is often half the real one, or less."]}, "run_times": {"this_property": ["Our DFT code, r²SCAN single point, 2 runs (8 atoms): 5 s (32 k-points) and 10 s (128 k-points) on 4 vCPUs (Intel Xeon 6975P-C).", "Our DFT code, r²SCAN single point with band energies, 3 runs (8 atoms, 5×5×5 k-mesh): from 7 s (bands at 4 k-points) to 26 s (bands at 36 k-points) on 4 vCPUs, summing to 45 s.", "Our DFT code, HSE06 single point with band energies (8 atoms, 54 k-points, bands at 1 k-point): 41 s on 16 vCPUs (AMD EPYC).", "Our DFT code, r²SCAN DFPT permittivity and Born charges with their ground state (8 atoms, 32 k-points): 5.0 min on 4 vCPUs (Intel Xeon 6975P-C).", "Our DFT code, r²SCAN DFPT Γ-point phonons with their ground state (8 atoms, 32 k-points): 13 min on 4 vCPUs (Intel Xeon 6975P-C).", "pydefect, finite-size charge corrections, 39 runs: 2 to 3 s each on 4 vCPUs, summing to 1.8 min.", "Its runs, timed or not, include those on the perfect crystal, and the semilocal search for the defect's structures."]}}